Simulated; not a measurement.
{"formula": "Cs3VO(CO3)(O2)2", "space_group": "Cm", "property": "relaxed structure and formation energy", "method": {"name": "r²SCAN", "program": "dft", "known_error": "On oxides and halides in our tests, it missed measured formation enthalpies by 0.07 eV per atom and volumes by 1% on average. Its competing phases and elements may have used one too. Put on one zero, their energies agreed within 0.13 meV per atom in nine of ten, but about one magnetic run in fifty ended in another state."}, "notes": ["The hull is built from a list of measured and predicted phases of these elements, in the same method. Most of those were relaxed by a learned potential and then loosely by DFT, which in a few left the potential's cell as it was.", "In our tests the cohesive energies of 22 transition metals missed by 0.4 eV per atom on average, and a compound carries its elements' errors in proportion.", "A label such as Cs1 counts that element's sites, in the structure's order.", "The formation energy is relative to bcc Cs, bcc V, graphite and O₂ molecules.", "Our list of phases has no other structure of this formula, so none was compared.", "In a chromate or an alkali metal's vanadate, the gap in r²SCAN can be too wide, as four were by 15 to 23% in our tests."], "values": {"formation_energy_eV_per_atom": -1.808, "energy_above_hull_meV_per_atom": 48, "cohesive_energy_eV_per_atom": 4.66, "band_gap_eV": 2.64, "gap_is_direct": false, "least_direct_gap_eV": 2.75, "density_g_per_cm3": 3.97, "volume_Å3_per_atom": 18.99, "magnetic_order": "none", "dimensions_of_bonding": 3, "is_polar": true, "nearest_neighbours_Å": {"C–O": 1.26, "O–O": 1.44, "V–O": 1.63, "Cs–O": 2.96}, "neighbours": {"Cs1": "9 O at 3.06 to 3.64 Å [2 more O at 4.22 Å]", "Cs2": "10 O at 2.96 to 3.70 Å [1 more O at 4.30 Å]", "V": "7 O (1 at 1.63, 5 at 1.86 to 2.03 and 1 at 2.30 Å)", "C": "3 O (1 at 1.26, 1 at 1.28 and 1 at 1.32 Å)", "O1": "1 V at 1.63 Å and 5 Cs (1 at 3.20, 2 at 3.26 and 2 at 3.70 Å)", "O2": "1 C at 1.28 Å, 1 V at 2.30 Å (C–O–V 87°) and 3 Cs (2 at 2.99 and 1 at 3.64 Å)", "O3": "1 C at 1.32 Å, 1 V at 2.03 Å (C–O–V 98°) and 3 Cs (2 at 3.20 and 1 at 3.35 Å)", "O4": "1 C at 1.26 Å and 4 Cs (1 at 3.06, 2 at 3.08 and 1 at 3.38 Å)", "O5": "1 O at 1.44 Å, 1 V at 1.86 Å (O–O–V 71°) and 3 Cs (1 at 2.96, 1 at 3.01 and 1 at 3.10 Å)", "O6": "1 O at 1.44 Å, 1 V at 1.94 Å (O–O–V 65°) and 4 Cs at 3.13 to 3.31 Å"}, "shortest_distances_of_other_pairs_Å": {"V–C": 2.57, "Cs–C": 3.63, "Cs–V": 3.82}, "lowest_mixture_of_other_formulas": [{"formula": "Cs2CO3", "space_group": "P2_1/c", "share_of_atoms": 0.462, "formation_energy_eV_per_atom": -1.882, "structure_is_from": "the Materials Project"}, {"formula": "CsVO3", "space_group": "Pbcm", "share_of_atoms": 0.385, "formation_energy_eV_per_atom": -2.556, "structure_is_from": "the Materials Project"}, {"formula": "O2", "space_group": "C2/m", "share_of_atoms": 0.154, "formation_energy_eV_per_atom": -0.028, "structure_is_from": "the Materials Project"}], "energy_above_that_mixture_meV_per_atom": 48}, "measured": ["Measured at an unlisted temperature: a = 9.447 Å, b = 10.129 Å, c = 6.157 Å and β = 123.42° (Zou et al., Chemical Science, 2018; COD 1549986). The relaxed volume is 0.4% larger. In the measured cell, the relaxed fractional coordinates put every atom within 0.06 Å of its measured place. One O atom's nearest O in the measured crystal lies at 1.50 Å, and in the relaxed one those two lie 1.44 Å apart. Either the calculation or the measurement may be at fault, since published coordinates are often much less sure than the cell.", "Measured: volume 18.91 Å³/atom (296 K, diffraction)."], "structure": {"cell": {"a": 9.45, "b": 10.113, "c": 6.18, "beta": 123.3}, "sites": [["Cs", "2a", 0, 0, 0], ["Cs", "4b", 0.0321, 0.2808, 0.5468], ["V", "2a", 0.4038, 0, 0.9144], ["C", "2a", 0.7264, 0, 0.2418], ["O", "2a", 0.3001, 0, 0.6001], ["O", "2a", 0.634, 0, 0.3353], ["O", "2a", 0.6404, 0, 0.9857], ["O", "2a", 0.8855, 0, 0.3765], ["O", "4b", 0.2978, 0.127, -0.003], ["O", "4b", 0.4258, 0.1896, 0.9728]], "relaxed_in": "r²SCAN", "before_relaxation": {"source": "a measured one from the Crystallography Open Database", "space_group": "Cm", "cell": {"a": 9.447, "b": 10.129, "c": 6.157, "beta": 123.42}, "sites": [["Cs", "2a", 0, 0, 0], ["Cs", "4b", 0.0388, 0.2804, 0.5562], ["V", "2a", 0.4096, 0, 0.9251], ["C", "2a", 0.7348, 0, 0.2546], ["O", "2a", 0.3052, 0, 0.6096], ["O", "2a", 0.6439, 0, 0.3486], ["O", "2a", 0.6472, 0, 0.9926], ["O", "2a", 0.8943, 0, 0.3826], ["O", "4b", 0.3017, 0.1244, 0.0079], ["O", "4b", 0.4315, 0.1935, 0.9794]]}}, "notes_on_the_results": {"notes": ["DFT reaches this structure both by itself and after a learned potential has taken the relaxation's first steps. No distortion of lower symmetry was looked for, except any that an order of spins or orbitals brings, so the crystal may be unstable against one.", "Through its 7 O, V shares an edge with 1 C. Through its 3 O, C shares an edge with 1 V. That count leaves out Cs.", "The relaxed crystal is itself among the listed phases, and the Materials Project or the COD lists a sample in its space group.", "No moments survive from a start with parallel spins.", "The band gap is indirect, from the zone-boundary point k = (0, 1, 0) to the zone-boundary point k = (1, 0, −0.5). The least direct gap lies at the zone-boundary point k = (0, 1, 0). Here k is in the reciprocal axes of the conventional cell."]}, "run_times": {"relaxation_and_ground_state": ["r²SCAN single point, 3 runs (13 atoms): from 17 s (36 k-points, spin-polarised) to 26 s (150 k-points) on 4 vCPUs (AMD EPYC), summing to 62 s.", "r²SCAN relaxation, 2 runs (13 atoms): 19 s (24 k-points, 7 steps) and 25 s (36 k-points, 9 steps) on 4 vCPUs (AMD EPYC).", "r²SCAN single point with band energies (13 atoms, 36 k-points, bands at 93 k-points): 11 s on 16 vCPUs (AMD EPYC).", "r²SCAN single point with band energies, 2 runs (13 atoms, 36 k-points): 12 s (bands at 11 k-points) and 15 s (bands at 21 k-points) on 4 vCPUs (AMD EPYC).", "Together these used 12 vCPU-minutes."]}}